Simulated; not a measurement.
{"formula": "NiTiF6", "space_group": "R-3", "property": "dielectric response", "method": {"name": "r²SCAN+U (U = 2.4 eV on Ni and 1.4 eV on Ti) finite displacements for the vibrations and the Born charges, by forces and Berry phases, and HSE06 perturbation theory for the electronic permittivity, at 0 K, in its magnetic order and averaged over that order's domains", "program": "dft", "known_error": "In our tests of this method on magnetic insulators in which HSE06 gave a value, most of them with a U, the electronic permittivity was typically 5% from the measured one (12 crystals, whose mean errors reached 10%), and the static one typically 7% (15, many measured at room temperature, whose mean errors reached 21%)."}, "notes": ["Perturbation theory here doesn't take r²SCAN with spin, so the electronic permittivity is HSE06's, on the same structure.", "The indices and the reflectance, at normal incidence, hold well below the gap and above the vibrations, and the polarisability is by Clausius and Mossotti's relation. A single permittivity is a mean over directions, and the single index and the reflectance follow from the mean electronic permittivity. The principal indices are listed lowest first, and the birefringence is their spread.", "Tensors have x along a and y in the plane of a and b, and a Born tensor is that of the atom at its site's listed position, with a row for each direction of the field.", "The listed frequencies are harmonic, at Γ and transverse, with each degenerate set given once. Stability away from Γ wasn't calculated.", "The remaining notes are on the crystal's structure and ground state.", "In our tests on five chlorides and bromides, the gap in r²SCAN with a U was up to 1.5 eV too narrow. We have tested no fluoride, whose gap may be several eV too narrow.", "r²SCAN+U can choose the wrong magnetic order, or give one to a crystal that really has none."], "values": {"static_permittivity": 6.52, "electronic_permittivity": 2.49, "ionic_permittivity": 4.03, "refractive_index": 1.58, "principal_refractive_indices": [1.573, 1.573, 1.59], "birefringence": 0.017, "reflectance_below_the_gap": 0.05, "electronic_polarisability_Å3_per_formula_unit": 8.0, "static_permittivity_tensor": [[6.35, 0, 0], [0, 6.35, 0], [0, 0, 6.85]], "electronic_permittivity_tensor": [[2.47, 0, 0], [0, 2.47, 0], [0, 0, 2.53]], "born_charges_e": [{"site": "Ni", "mean": 2.46, "tensor": [[2.4, -0.32, 0], [0.32, 2.4, 0], [0, 0, 2.59]]}, {"site": "Ti", "mean": 4.83, "tensor": [[4.8, 0.42, 0], [-0.42, 4.8, 0], [0, 0, 4.89]]}, {"site": "F", "mean": -1.22, "tensor": [[-1.3, -0.56, 0.69], [-0.53, -1.1, 0.55], [0.67, 0.57, -1.25]]}], "infrared_active_frequencies_cm-1": [173, 191, 225, 239, 356, 359, 543, 547], "permittivity_that_each_adds": [0.16, 0.24, 1.11, 0.6, 0.02, 0.24, 1.08, 0.58], "other_optical_frequencies_cm-1": [114, 194, 288, 306, 484, 655], "highest_polar_longitudinal_frequency_cm-1": 730}, "structure": {"cell": {"a": 5.098, "c": 13.456}, "sites": [["Ni", "3a", 0, 0, 0], ["Ti", "3b", 0, 0, 0.5], ["F", "18f", 0.0115, 0.3948, 0.2472]], "relaxed_in": "r²SCAN+U (U = 2.4 eV on Ni and 1.4 eV on Ti)", "starting_structure": "a calculated one, made by putting other elements into a structure from the Materials Project or the Crystallography Open Database and relaxing it with the learned potential PET-OMat"}, "ground_state": {"method": "r²SCAN+U", "program": "dft", "energy_above_hull_meV_per_atom": 0, "magnetic_order": "antiferromagnetic"}, "notes_on_the_results": {"notes": ["Of the 4.03 that the ions add to the mean permittivity, 1.11 comes from the vibration at 225 cm⁻¹ (kinetic energy 46% F, 38% Ni and 16% Ti), 1.08 from that at 543 cm⁻¹ (67% F and 33% Ti) and 0.60 from that at 239 cm⁻¹ (74% F, 14% Ni and 12% Ti). The lowest vibration that adds 0.1 or more is at 173 cm⁻¹ (95% F), and adds 0.16. The polar vibrations' mean frequency, weighted by what each adds and taken over inverse squares, is 279 cm⁻¹.", "The lowest optical vibration's kinetic energy is 100% F, and the highest one's 100% F.", "The structure's symmetry forbids piezoelectricity.", "For comparison, the crystal was relaxed again and calculated wholly in PBEsol, with a U of 6.2 eV on Ni. Its volume there is 5.9% larger. Its gap on the k-mesh is then 4.56 eV. That gives a mean electronic permittivity of 2.65 and a static one of 6.80, with the lowest vibration at 76 cm⁻¹. That relaxation, and any run in PBEsol with phonons or Berry phases, count in this record's times, but not in its values."]}, "run_times": {"this_property": ["r²SCAN+U finite-difference Γ-point phonons with their ground state (16 atoms, 60 k-points, spin-polarised): 6.2 min on 16 vCPUs (AMD EPYC).", "r²SCAN+U single point with Berry-phase polarisation, 25 runs (16 atoms, 75 k-points, spin-polarised): 10 to 25 s each on 16 vCPUs (AMD EPYC), summing to 7.8 min.", "HSE06 single point (16 atoms, 18 k-points, spin-polarised): 21 s on 16 vCPUs (AMD EPYC).", "HSE06 DFPT permittivity and Born charges with their ground state (16 atoms, 18 k-points, further k-points of its own for the field's response, spin-polarised): 3.3 min on 16 vCPUs (AMD EPYC).", "PBEsol+U single point (16 atoms, 60 k-points, spin-polarised): 17 s on 4 vCPUs (AMD EPYC).", "PBEsol+U single point (16 atoms, 196 k-points, spin-polarised): 19 s on 16 vCPUs (AMD EPYC).", "PBEsol+U relaxation (16 atoms, 60 k-points, spin-polarised, 8 steps): 19 s on 16 vCPUs (AMD EPYC).", "PBEsol+U single point with band energies, 2 runs (16 atoms, 196 k-points, spin-polarised): 18 s (bands at 58 k-points) and 29 s (bands at 133 k-points) on 16 vCPUs (AMD EPYC).", "PBEsol+U DFPT Γ-point phonons, permittivity and Born charges with their ground state (16 atoms, 60 k-points, further k-points of its own for the field's response, spin-polarised): 2.4 min on 16 vCPUs (AMD EPYC).", "Together these used 5.7 vCPU-hours."]}}